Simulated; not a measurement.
{"formula": "MgZnTe2", "space_group": "P3m1", "property": "Pockels effect", "method": {"name": "r²SCAN perturbation theory for χ⁽²⁾, the Raman tensors and the Born charges, and r²SCAN+rVV10 finite displacements for the vibrations at Γ, in a clamped cell at 0 K and at low optical frequency", "program": "The DFT code, with our own scripts for combining those by Veithen, Gonze and Ghosez's formula", "known_error": "In our tests on ten bulk crystals with gaps over 1.5 eV in r²SCAN, a main entry was typically 16% from the measured one and 0.6 to 1.3 times it, but three or four times off against films of AlN and GaN, and other entries were rougher."}, "notes": ["r is in Voigt's notation, with x along a and z along c. Symmetry gives the entries that aren't listed, and all change sign in the inverted crystal.", "Each largest value is over all polarisations of the light and directions of the field. The field's sense, which isn't given, is the one that makes r positive, and its parts' signs follow that.", "A field E changes the refractive index n by −n³rE/2.", "The values leave out spin–orbit coupling.", "The remaining notes are on the crystal's structure and ground state.", "The gap in r²SCAN+rVV10 is typically 20 to 30% too narrow, by our tests.", "With spin–orbit coupling a gap in r²SCAN+rVV10 is usually too narrow, so it needn't be nearer the real one than the gap without."], "caution": "The crystal's structure or ground state is in some doubt; see the notes after the results.", "structure": {"cell": {"a": 4.411, "c": 7.3}, "sites": [["Mg", "1a", 0, 0, 0], ["Zn", "1b", "1/3", "2/3", 0.4986], ["Te", "1a", 0, 0, 0.3829], ["Te", "1b", "1/3", "2/3", 0.8605]], "relaxed_in": "r²SCAN+rVV10", "starting_structure": "a calculated one from the Alexandria database"}, "values": {"largest_r_pm_per_V": 2.63, "largest_n3r_pm_per_V": 41.9, "largest_n3r_over_the_permittivity_along_the_field_pm_per_V": 4.73, "of_the_largest_r": {"light_polarised": "at θ = 74° from z and φ = −30° from x", "field": "at θ = 65° from z and φ = −30° from x", "electrons_part_pm_per_V": 2.43, "ions_part_pm_per_V": 0.2, "clamped_permittivity_along_the_field": 8.86, "vibrations_that_give_most": [{"frequency_cm-1": 174, "part_pm_per_V": 0.08, "kinetic_energy": "72% on Zn and 28% on Te"}, {"frequency_cm-1": 158, "part_pm_per_V": 0.07, "kinetic_energy": "64% on Zn and 36% on Te"}, {"frequency_cm-1": 259, "part_pm_per_V": 0.02, "kinetic_energy": "84% on Mg and 16% on Te"}]}, "r_pm_per_V": {"r33": -2.61, "r22": 1.89, "r13": 1.43, "r51": 1.19}, "electrons_parts_pm_per_V": {"r33": -2.66, "r22": 1.75, "r13": 1.19, "r51": 1.23}, "ions_parts_pm_per_V": {"r33": 0.05, "r22": 0.15, "r13": 0.24, "r51": -0.04}, "refractive_indices_for_light_polarised": {"across c": 2.518, "along c": 2.483}}, "ground_state": {"method": "r²SCAN+rVV10", "program": "dft", "energy_above_hull_meV_per_atom": 27, "magnetic_order": "none"}, "notes_on_the_results": {"notes": ["The electrons' response keeps r²SCAN's own gap, which is about 1.9 eV on its k-mesh, though a mesh can miss the band edges. The cell is clamped, as above its acoustic resonances, so the part that a piezoelectric strain adds is left out.", "The product n³r is largest for about the same light and field as r.", "The ratio of n³r to the clamped permittivity along the field is largest for about the same light and field as r.", "The remaining notes are on the crystal's structure and ground state.", "Another structure of this formula, one from Alexandria in space group I-42d, lies 11 meV per atom below the crystal."]}, "run_times": {"this_property": ["r²SCAN DFPT Raman tensors and χ⁽²⁾ with their ground state (4 atoms, 100 k-points, 600-point k-mesh for the density and further k-points of its own for the field's response): 2.2 min on 16 vCPUs (AMD EPYC).", "r²SCAN+rVV10 finite-difference Γ-point phonons with their ground state (4 atoms, 144 k-points): 16 s on 16 vCPUs (AMD EPYC).", "r²SCAN DFPT permittivity and Born charges with their ground state (4 atoms, 144 k-points, 405-point k-mesh for the density and further k-points of its own for the field's response): 51 s on 4 vCPUs (AMD EPYC).", "Together these used 43 vCPU-minutes."]}}